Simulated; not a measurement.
{"formula": "Tl3AsS4", "space_group": "Pnma", "property": "the band gap as a Kohn–Sham gap plus an explicit derivative discontinuity", "method": {"name": "the GLLB-SC potential, starting from the crystal as relaxed in r²SCAN+rVV10", "program": "GPAW 26.7.0", "run_in": "GLLB-SC", "in_general": "Kuisma and colleagues' potential (2010) models exact exchange, and jumps when an electron is added. It runs self-consistently on the ground state's structure, in any antiferromagnetic order, without spin–orbit coupling. Against measured gaps (Tran and Blaha's list, 2017), at measured cells, ours err by 0.35 eV without bias for 29 common s–p semiconductors. They average 0.8 eV too high for 19 wide-gap insulators, and 0.9 too low for four copper(I) compounds. GPAW gives the levels and the discontinuity, and our own scripts find the band edges. Any check in JDFTx uses pseudopotentials from an atomic solver of our own, since it can't read GPAW's files."}, "values": {"band_gap_in_GLLB-SC_in_eV": 2.54, "excess_of_the_least_direct_gap_over_the_band_gap_in_GLLB-SC_in_eV": 0.03}, "structure": {"cell": {"a": 8.889, "b": 10.781, "c": 9.083}, "sites": [["Tl", "4c", 0.1121, 0.25, 0.1098], ["Tl", "8d", 0.0633, 0.5485, 0.3045], ["As", "4c", 0.2187, 0.25, 0.5271], ["S", "4c", 0.1936, 0.25, 0.7674], ["S", "4c", 0.494, 0.25, 0.0674], ["S", "8d", 0.1565, 0.5854, 0.9644]], "relaxed_in": "r²SCAN+rVV10", "starting_structure": "a measured one from the Crystallography Open Database"}, "notes_on_the_results": {"notes": ["Band gap in GLLB-SC, by GPAW, on the structure that r²SCAN+rVV10 gave: 2.54 eV, indirect, from the zone-boundary point k = (0, 0, 0.5) to a point near k = (0, 0, 0.17). At their nearest, the two edges' k-points lie 0.23 Å⁻¹ apart. The least direct gap is 2.57 eV, at a point near k = (0, 0, 0.22). Here k is in the reciprocal axes of the conventional cell.", "The Kohn–Sham levels lie 1.78 eV apart, and the derivative discontinuity raises the empty ones by 0.76 eV.", "Band gap in r²SCAN+rVV10 itself, by our DFT code in the ground state: 1.69 eV, indirect, from the zone-boundary point k = (0, 0, 0.5) to a point near k = (0, 0, 0.17)."]}, "run_times": {"this_calculation": ["GPAW, GLLB-SC ground state and band-edge search (32 atoms, 3×3×3 k-mesh): 57 min on 16 vCPUs (AMD EPYC)."]}}